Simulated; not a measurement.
{"formula": "C12H22Au2Cl6F4P2", "space_group": "C2/m", "property": "relaxed structure and formation energy", "method": {"name": "r²SCAN+rVV10", "program": "dft", "known_error": "On molecular and organic crystals with hydrogen in our tests, none with a Hubbard U, it put 14 formation energies 0.1 eV per atom below their measured enthalpies, and made volumes 5% too small, on average. Its competing phases and elements may have used any of our builds. Put on one zero, their energies agreed within 0.13 meV per atom in nine of ten, but about one magnetic run in fifty ended in another state."}, "notes": ["A learned potential took the relaxation's first steps, and DFT finished it. No distortion of lower symmetry was looked for, except any that an order of spins or orbitals brings, so the crystal may be unstable against one.", "The values with spin–orbit coupling rest on a further run, with no atom moved. All the others leave it out.", "The hull is built from a list of measured and predicted phases of these elements, in the same method. Most of those were relaxed by a learned potential and then loosely by DFT, which in a few left the potential's cell as it was.", "In our tests the cohesive energies of 22 transition metals missed by 0.4 eV per atom on average, and a compound carries its elements' errors in proportion.", "The formation energy leaves out zero-point energy, which matters with so much hydrogen.", "The cohesive energy is relative to free atoms, and not to free molecules.", "An organic compound can lie far above the hull and still keep, since its bonds change only over high barriers.", "The groups are judged by their atoms' distances, and leave out bonds to metals.", "A label such as C1 counts that element's sites, in the structure's order.", "The formation energy is relative to fcc Au, graphite, black P (measured enthalpies usually start from red P or else from white P, which lies higher), H₂ molecules, Cl₂ molecules and F₂ molecules.", "Our list of phases has no other structure of this formula, so none was compared.", "In a crystal of molecules, the gap in r²SCAN+rVV10 was typically 35 to 45% narrower than by G₀W₀ in our tests."], "values": {"formation_energy_eV_per_atom": -0.387, "energy_above_hull_meV_per_atom": 184, "cohesive_energy_eV_per_atom": 3.93, "band_gap_eV": 3.97, "gap_is_direct": true, "least_direct_gap_eV": 3.97, "density_g_per_cm3": 2.61, "volume_Å3_per_atom": 12.08, "magnetic_order": "none", "formation_energy_with_spin_orbit_eV_per_atom": -0.385, "band_gap_with_spin_orbit_eV": 3.9, "least_direct_gap_with_spin_orbit_eV": 3.9, "covalent_groups_of_non_metals_per_formula_unit": {"C10H18F4P2": 1, "CH2Cl2": 2}, "dimensions_of_bonding": 0, "is_polar": false, "nearest_neighbours_Å": {"C–H": 1.09, "C–F": 1.35, "C–C": 1.53, "C–Cl": 1.78, "C–P": 1.85, "Au–P": 2.2, "Au–Cl": 2.29}, "neighbours": {"Au": "1 P at 2.20 Å and 1 Cl at 2.29 Å (P–Au–Cl 179°)", "C1": "2 F at 1.35 Å (107° apart) and 2 P at 1.90 Å", "C2 and C5": "3 H at 1.09 Å and 1 C at 1.53 Å", "C3": "3 C at 1.53 Å and 1 P at 1.85 Å", "C4": "2 H at 1.09 Å (114° apart) and 2 Cl at 1.78 Å (Cl–C–Cl 113°)", "P": "3 C (1 at 1.85 and 2 at 1.90 Å) and 1 Au at 2.20 Å", "H1, H2, H3, H4, H5 and H6": "1 C at 1.09 Å", "Cl1": "1 Au at 2.29 Å", "Cl2 and Cl3": "1 C at 1.78 Å", "F": "1 C at 1.35 Å"}, "lowest_mixture_of_other_formulas": [{"formula": "C4H12PCl", "space_group": "P6_3mc", "share_of_atoms": 0.45, "formation_energy_eV_per_atom": -0.318, "structure_is_by_analogy": true}, {"formula": "HCl", "space_group": "Cmc2_1", "share_of_atoms": 0.2, "formation_energy_eV_per_atom": -0.632, "structure_is_from": "the Materials Project"}, {"formula": "C", "share_of_atoms": 0.135}, {"formula": "PF5", "space_group": "P6_3/mmc", "share_of_atoms": 0.1, "formation_energy_eV_per_atom": -2.827, "structure_is_from": "the Materials Project"}, {"formula": "CH4", "space_group": "I-43m", "share_of_atoms": 0.073, "formation_energy_eV_per_atom": -0.258, "structure_is_from": "the Materials Project"}, {"formula": "Au", "share_of_atoms": 0.042}], "energy_above_that_mixture_meV_per_atom": 184}, "measured": ["Measured at 178 K: a = 19.990 Å, b = 7.096 Å, c = 8.606 Å and β = 92.48° (Acta Crystallographica C, 1997; COD 2005850). The relaxed volume is 4.9% smaller. In the measured cell, the relaxed fractional coordinates put every atom but H within 0.13 Å of its measured place, and every H within 0.20 Å. A measured place of H is often rough, above all where it was found with X-rays, which hardly see H and put it too near the atom that it is bonded to.", "Measured: volume 12.70 Å³/atom (178 K, diffraction)."], "structure": {"cell": {"a": 19.622, "b": 6.975, "c": 8.484, "beta": 92.39}, "sites": [["Au", "4i", 0.1439, 0, 0.8338], ["C", "4g", 0, 0.1836, 0], ["C", "4i", 0.0536, 0, 0.3566], ["C", "4i", 0.1068, 0, 0.2297], ["C", "4i", 0.3289, 0, 0.3219], ["C", "8j", 0.1512, 0.1808, 0.2437], ["P", "4i", 0.0712, 0, 0.0246], ["H", "4i", 0.0818, 0, 0.4706], ["H", "8j", 0.0215, 0.1274, 0.3518], ["H", "8j", 0.121, 0.3118, 0.2303], ["H", "8j", 0.1755, 0.1824, 0.3619], ["H", "8j", 0.1911, 0.1822, 0.1578], ["H", "8j", 0.197, 0.3698, 0.6438], ["Cl", "4i", 0.2214, 0, 0.639], ["Cl", "4i", 0.3313, 0, 0.1118], ["Cl", "4i", 0.4116, 0, 0.4152], ["F", "8j", 0.007, 0.299, 0.874]], "relaxed_in": "r²SCAN+rVV10", "before_relaxation": {"source": "a measured one from the Crystallography Open Database", "space_group": "C2/m", "cell": {"a": 19.99, "b": 7.096, "c": 8.606, "beta": 92.48}, "sites": [["Au", "4i", 0.1412, 0, 0.8359], ["C", "4g", 0, 0.1773, 0], ["C", "4i", 0.053, 0, 0.3509], ["C", "4i", 0.1049, 0, 0.2267], ["C", "4i", 0.3315, 0, 0.3319], ["C", "8j", 0.1491, 0.1763, 0.2393], ["P", "4i", 0.0697, 0, 0.0249], ["H", "4i", 0.0759, 0, 0.4539], ["H", "8j", 0.0249, 0.1128, 0.3395], ["H", "8j", 0.1215, 0.2885, 0.2191], ["H", "8j", 0.1701, 0.184, 0.3441], ["H", "8j", 0.1839, 0.169, 0.1627], ["H", "8j", 0.1925, 0.3871, 0.6321], ["Cl", "4i", 0.2173, 0, 0.6453], ["Cl", "4i", 0.3308, 0, 0.1264], ["Cl", "4i", 0.4133, 0, 0.4152], ["F", "8j", 0.0072, 0.2933, 0.876]]}}, "notes_on_the_results": {"notes": ["The strongest bonds, judged by their lengths, form separate Au₂C₁₀P₂H₁₈Cl₂F₄ and CH₂Cl₂ groups, and the shortest contact between those is H–H at 2.53 Å. Between atoms other than H it is F–F at 2.80 Å.", "No moments survive from a start with parallel spins.", "The band gap is direct, at the zone-boundary point k = (1, 0, −0.5). Here k is in the reciprocal axes of the conventional cell."]}, "run_times": {"relaxation_and_ground_state": ["The learned potential PET-MAD, first guess at the structure, which DFT may not use (48 atoms): 22 s on 4 vCPUs (AMD EPYC).", "r²SCAN+rVV10 single point, 2 runs (48 atoms, 15 k-points): 7 s and 17 s (spin-polarised) on 16 vCPUs (Intel Xeon).", "r²SCAN+rVV10 relaxation, 2 runs (48 atoms): 10 s (72 k-points, 2 steps) and 12 s (15 k-points, 11 steps) on 16 vCPUs (AMD EPYC).", "r²SCAN+rVV10 single point with band energies, 3 runs (48 atoms, 24 k-points): from 13 s (bands at 56 k-points) to 18 s (bands at 53 k-points) on 16 vCPUs, summing to 44 s.", "r²SCAN+rVV10+SOC single point with band energies (48 atoms, 15 k-points, bands at 11 k-points): 18 s on 16 vCPUs (Intel Xeon).", "Together these used 30 vCPU-minutes."]}}